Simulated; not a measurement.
{"formula": "Ti3Bi", "space_group": "Pm-3n", "property": "magnetic ground state among collinear orders", "method": {"name": "r²SCAN", "program": "dft", "known_error": "On metals with no moment on V to Ni or in an f shell in our tests, it told rightly whether a magnet has a net moment or is an antiferromagnet in 4 of 7, gave moments to 7 of 18 that have no magnetic order, and made weak magnets' moments several times too large. Its competing phases and elements may have used any of our builds. Put on one zero, their energies agreed within 0.13 meV per atom in nine of ten, but about one magnetic run in fifty ended in another state."}, "notes": ["The moments are spins alone, and a site's is that within a sphere whose radius is about 0.4 of its atom's shortest bond.", "The values with spin–orbit coupling rest on a further run, with no atom moved and the spins started along c. All the others leave it out.", "The polarisation is averaged over about 0.1 eV.", "r²SCAN can give a metal moments that are too large, or that the real one lacks, and can choose the wrong order."], "caution": "Some of these results are doubtful; see the notes after them.", "values": {"magnetic_order": "ferromagnetic", "kind_of_order_is_decided_in_this_method": true, "net_moment_μB_per_formula_unit": 2.63, "magnetisation_T": 0.41, "site_moments_μB": {"Ti": 0.62, "Bi": -0.04}, "spin_polarisation_at_fermi_level_percent": 2, "with_spin_orbit": {"sizes_of_spin_moments_μB": {"Ti": 0.62}, "net_spin_moment_μB_per_formula_unit": 2.61}, "without_it_on_the_same_k_points": {"sizes_of_spin_moments_μB": {"Ti": 0.62}, "net_spin_moment_μB_per_formula_unit": 2.6}, "list_of_orders": [{"order": "parallel spins", "energy_meV_per_magnetic_atom": 0}, {"order": "spins opposed in 1/3 of the Ti–Ti pairs at 2.66 Å and 1/3 at 3.25 Å", "energy_meV_per_magnetic_atom": 22}, {"order": "spins opposed in half of the Ti–Ti pairs at 2.66 Å and all at 3.25 Å (0.7 μB on only 2/3 of the Ti)", "energy_meV_per_magnetic_atom": 24}, {"order": "spins opposed in half of the Ti–Ti pairs at 2.66 Å and half at 3.25 Å", "energy_meV_per_magnetic_atom": 25}, {"order": "spins opposed in all of the Ti–Ti pairs at 2.66 Å and half at 3.25 Å (0.4 μB on Ti)", "energy_meV_per_magnetic_atom": 50}]}, "structure": {"cell": {"a": 5.312}, "sites": [["Ti", "6c", 0.25, 0, 0.5], ["Bi", "2a", 0, 0, 0]], "relaxed_in": "r²SCAN", "starting_structure": "a calculated one from the Alexandria database"}, "ground_state": {"method": "r²SCAN", "program": "dft", "energy_above_hull_meV_per_atom": 2}, "notes_on_the_results": {"notes": ["By their coarse meshes of k-points, the list's energies can be several meV off.", "No state is clearly lower than this one, of those found from nine collinear starts. The list's distances and energies, per Ti, are from rougher runs with fewer k-points, on the structure relaxed from parallel spins. With the two compared states relaxed and with the full k-points, the best other state lies 19.1 meV per Ti higher. The list leaves out further states, from +26 up."]}}